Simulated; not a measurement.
{"material": "amorphous Si₀.₆Zn₀.₄O₁.₆ on monolayer WSe₂", "family": "amorphous insulators on monolayer channels", "design": {"channel": "WSe2", "host": "Si", "guest": "Zn", "share": 0.4, "nitrogen": 0}, "what": "one periodic stack of amorphous Si₀.₆Zn₀.₄O₁.₆ and monolayer WSe₂, with two interfaces", "formula": "W12Zn22H8O92Se24Si33", "method": "A stack is periodic, with one perfect trigonal prismatic sheet of 12 formula units between the two faces of a film of the insulator. The film was melted and quenched alone by the learned potential PET-MAD, with every mass set to 25 u, and four hydrogens on each face, which extra anions balance (two H₂O in an oxide). Restraints kept it within 21 Å, the anions apart, and each hydrogen on an anion near its face. That potential, with D3's dispersion, laid the sheet on the film and set the stack's height. Then r²SCAN+rVV10 relaxed its atoms for up to about eight steps at Γ, and r²SCAN at one other k-point lined up the sheet and the film's middle by the potentials at their atoms. The insulator's edges are medians over 6 cells of the glass alone, which PET-MAD quenched and r²SCAN relaxed. They are from PBE0 with 1/ε∞ of exact exchange, in one snapshot of PET-MAD's zero-point and 300 K vibrations. The sheet is cut from the 2H crystal, as r²SCAN+rVV10 relaxes that. Its edges are the free sheet's in HSE06, each moved as spin–orbit coupling moves r²SCAN's. The code is our DFT code, but for the crystal, the spin–orbit shifts and the glass's ε∞, which are VASP's.", "check_against_measurements": {"summary": "This method failed its check, against 20 barriers for holes by photoemission on MoS₂ and WS₂ of one or more layers. A change of insulator was 1.31 eV off (root mean square), where 0.5 was allowed and predicting no change gives 1.28. The values were 1.0 eV off, and the worst, one each of TiO₂ and ZnO, 2.5 eV. Three changes of channel on silica were 0.95 eV off, against 0.57. Six conduction edges by internal photoemission were from 0.4 eV too low to 1.4 eV too high. These figures are from before hydrogen was tethered to the anions in the melt. The channel's gap, which the barrier for electrons subtracts, is unchecked, as are the density, the permittivity and the bonds.", "properties": {}}, "caveats": ["The barriers rest on the dipoles of the film's faces, which the potential and the assumed amount of hydrogen set, and the standard errors leave that out. The potential feels no long-range field, and nothing keeps a film unpolarised. So a stack's barriers are for the film's middle, between faces whose own can differ by 2 eV. An insulator that is grown on a sheet may meet it quite differently, and its screening of the sheet's gap isn't included.", "A stack has a gap if r²SCAN gives it over 0.3 eV at its one k-point. The others are averaged in, and the mean is unsound if they are the majority.", "By our own rule, a cell is partly crystallised if its cations' strongest Bragg peak is over half a perfect crystal's. Glassy ones have 0.15 to 0.4 of it, and some lie between.", "The hybrid's gaps of these glasses can miss those of real films by about 2 eV either way. Silica's is 9.9 eV against a measured 8.9 (Afanas'ev and Stesmans, 2000).", "The quick quench leaves defects in some films, such as molecules of water, or silicon with under four anions."], "against_photoemission": "This very pair wasn't compared. In the check's SiO₂ on multilayer WSe₂, the insulator's conduction edge over the channel's valence edge is 0.41 eV below one group's measured value. This design may miss by another amount.", "this_stack": {"electron_barrier_ev": -0.882, "hole_barrier_ev": 6.136, "r2scan_gap_at_one_k_point_ev": 0.158}, "mean_of_all_stacks": {"electron_barrier_ev": 1.11, "hole_barrier_ev": 4.145, "percent_with_a_gap": 93.75}, "partly_crystallised": false, "strongest_bragg_peak_of_the_cations": 0.177, "closest_pair_across_without_hydrogen": {"atoms": "Se–O", "angstrom": 2.74}, "hydrogens_on_no_anion": 0, "oxygens_with_two_or_more_hydrogens": 1, "silicons_with_under_four_anions": 0, "quench_ps": 14.4, "structure_from_learned_potential": {"lattice_angstrom": [[11.424, 0.0, 0.0], [-5.712, 9.894, 0.0], [0.0, 0.0, 28.23]], "sites_fractional": [["W", 0.1699, 0.6706, 0.0684], ["Se", 0.8366, 0.3369, 0.0098], ["Se", 0.8365, 0.338, 0.1276], ["W", 0.3373, 0.0045, 0.0675], ["Se", 0.0034, 0.6696, 0.0091], ["Se", 0.0028, 0.6723, 0.1271], ["W", 0.1716, 0.1711, 0.0679], ["Se", 0.8361, 0.838, 0.0086], ["Se", 0.8364, 0.8373, 0.1261], ["W", 0.3372, 0.5042, 0.069], ["Se", 0.0037, 0.1716, 0.0095], ["Se", 0.0041, 0.1701, 0.1265], ["W", 0.5025, 0.8373, 0.0687], ["Se", 0.171, 0.5038, 0.0103], ["Se", 0.17, 0.5046, 0.1277], ["W", 0.5038, 0.338, 0.0687], ["Se", 0.1707, 0.0047, 0.0084], ["Se", 0.1708, 0.004, 0.1256], ["W", 0.6695, 0.6704, 0.0677], ["Se", 0.3378, 0.3385, 0.0097], ["Se", 0.3365, 0.3366, 0.1276], ["W", 0.836, 0.0036, 0.068], ["Se", 0.5022, 0.6706, 0.0096], ["Se", 0.5045, 0.6714, 0.1275], ["W", 0.6698, 0.1708, 0.0689], ["Se", 0.3365, 0.8365, 0.0091], ["Se", 0.3357, 0.8384, 0.1271], ["W", 0.8363, 0.504, 0.0685], ["Se", 0.5048, 0.1721, 0.0095], ["Se", 0.5019, 0.17, 0.1274], ["W", 0.0032, 0.8377, 0.0674], ["Se", 0.67, 0.5033, 0.0092], ["Se", 0.6702, 0.5051, 0.1274], ["W", 0.0036, 0.3381, 0.0687], ["Se", 0.6684, 0.0039, 0.0101], ["Se", 0.6709, 0.0038, 0.1274], ["O", 0.0105, 0.6633, 0.7535], ["O", 0.3945, 0.7973, 0.626], ["Zn", 0.3553, 0.1338, 0.4931], ["Si", 0.2139, 0.2938, 0.3463], ["O", 0.8059, 0.4277, 0.6814], ["O", 0.7318, 0.4077, 0.3168], ["Si", 0.4653, 0.9092, 0.2584], ["Si", 0.9725, 0.3093, 0.5856], ["Si", 0.9761, 0.3132, 0.7914], ["Si", 0.175, 0.5141, 0.656], ["Si", 0.7553, 0.2916, 0.652], ["O", 0.6463, 0.9588, 0.6454], ["O", 0.2575, 0.1757, 0.3382], ["Si", 0.4095, 0.406, 0.5185], ["O", 0.5152, 0.5195, 0.3723], ["O", 0.5387, 0.2149, 0.8056], ["O", 0.1511, 0.7963, 0.6782], ["O", 0.6184, 0.0226, 0.2443], ["O", 0.8931, 0.0307, 0.6747], ["O", 0.0208, 0.4222, 0.5434], ["O", 0.4689, 0.1383, 0.8964], ["Si", 0.999, 0.4402, 0.4848], ["O", 0.5383, 0.5386, 0.8211], ["Zn", 0.6172, 0.8365, 0.3395], ["O", 0.306, 0.496, 0.6593], ["O", 0.5181, 0.678, 0.3029], ["O", 0.7892, 0.0078, 0.3313], ["Zn", 0.5311, 0.3481, 0.6007], ["Zn", 0.0213, 0.9827, 0.4544], ["Si", 0.2356, 0.065, 0.3793], ["O", 0.0501, 0.2169, 0.3402], ["O", 0.9178, 0.2048, 0.8349], ["Zn", 0.2093, 0.4045, 0.4515], ["O", 0.5452, 0.0831, 0.7162], ["O", 0.5923, 0.231, 0.6402], ["O", 0.1618, 0.5974, 0.6123], ["O", 0.6191, 0.9576, 0.4756], ["Zn", 0.8556, 0.4707, 0.5517], ["O", 0.6266, 0.8038, 0.4058], ["O", 0.4264, 0.2834, 0.543], ["O", 0.2811, 0.7938, 0.7537], ["O", 0.6874, 0.7506, 0.766], ["Si", 0.1428, 0.7042, 0.7245], ["O", 0.8516, 0.9621, 0.461], ["O", 0.1085, 0.6026, 0.4763], ["O", 0.7117, 0.9851, 0.7405], ["O", 0.2463, 0.3452, 0.5151], ["Si", 0.6672, 0.2931, 0.3562], ["O", 0.8469, 0.3313, 0.7745], ["O", 0.0917, 0.9488, 0.6217], ["Zn", 0.9622, 0.0054, 0.3396], ["Zn", 0.0131, 0.2243, 0.6892], ["O", 0.3328, 0.6054, 0.4533], ["Zn", 0.7813, 0.0358, 0.2619], ["Si", 0.7825, 0.0801, 0.8563], ["O", 0.546, 0.4618, 0.2842], ["O", 0.0205, 0.3414, 0.4521], ["Zn", 0.856, 0.4963, 0.7538], ["O", 0.721, 0.4869, 0.5868], ["Si", 0.5111, 0.1039, 0.8462], ["O", 0.6321, 0.3335, 0.2295], ["O", 0.3083, 0.4211, 0.3123], ["O", 0.3091, 0.701, 0.5373], ["O", 0.0733, 0.9804, 0.3914], ["O", 0.6946, 0.5256, 0.7505], ["Zn", 0.4061, 0.2471, 0.7721], ["O", 0.3438, 0.8477, 0.4656], ["O", 0.5003, 0.8125, 0.7895], ["O", 0.7741, 0.2601, 0.3838], ["O", 0.0924, 0.4566, 0.812], ["Si", 0.4962, 0.9781, 0.4577], ["O", 0.8293, 0.3071, 0.5997], ["Zn", 0.5002, 0.6123, 0.4265], ["O", 0.0095, 0.8934, 0.2006], ["Si", 0.8122, 0.6507, 0.5915], ["Si", 0.7526, 0.0324, 0.6868], ["Si", 0.6797, 0.4532, 0.2683], ["O", 0.406, 0.7577, 0.2384], ["O", 0.3508, 0.0352, 0.6492], ["Zn", 0.9529, 0.7532, 0.2478], ["Si", 0.2734, 0.7354, 0.5878], ["Si", 0.6005, 0.586, 0.7689], ["O", 0.3979, 0.9547, 0.8282], ["O", 0.7514, 0.7294, 0.5625], ["O", 0.3175, 0.2917, 0.8156], ["O", 0.3189, 0.14, 0.4271], ["O", 0.5181, 0.1153, 0.4835], ["Zn", 0.0724, 0.87, 0.5523], ["Si", 0.6052, 0.6966, 0.5431], ["O", 0.4258, 0.235, 0.7081], ["O", 0.4494, 0.3814, 0.8963], ["O", 0.7994, 0.1933, 0.6805], ["Si", 0.5416, 0.812, 0.626], ["Zn", 0.444, 0.3455, 0.4081], ["O", 0.121, 0.5198, 0.9034], ["O", 0.3778, 0.9798, 0.2439], ["Si", 0.2747, 0.6885, 0.4807], ["O", 0.4632, 0.897, 0.3181], ["O", 0.7984, 0.5905, 0.2487], ["Si", 0.205, 0.9105, 0.6384], ["Zn", 0.5212, 0.1572, 0.2383], ["O", 0.4874, 0.5411, 0.5525], ["O", 0.4735, 0.5357, 0.7316], ["Zn", 0.664, 0.1939, 0.7642], ["Si", 0.4492, 0.0061, 0.3514], ["Si", 0.1998, 0.5382, 0.8535], ["O", 0.2949, 0.9728, 0.3575], ["O", 0.9717, 0.1753, 0.5718], ["Si", 0.4756, 0.5251, 0.3173], ["O", 0.6243, 0.7343, 0.4879], ["O", 0.0384, 0.2641, 0.751], ["Si", 0.3634, 0.8151, 0.8025], ["O", 0.4782, 0.449, 0.4676], ["O", 0.9261, 0.0669, 0.227], ["Zn", 0.8824, 0.1955, 0.3611], ["Zn", 0.1068, 0.1698, 0.5364], ["O", 0.1837, 0.1427, 0.2346], ["O", 0.8057, 0.0608, 0.9115], ["O", 0.0579, 0.3592, 0.6379], ["Si", 0.6924, 0.8757, 0.4555], ["O", 0.744, 0.9404, 0.829], ["Zn", 0.9237, 0.8907, 0.6552], ["O", 0.5143, 0.0006, 0.4012], ["Si", 0.6586, 0.8693, 0.7821], ["O", 0.2762, 0.6963, 0.8396], ["O", 0.5501, 0.7037, 0.6599], ["Si", 0.4608, 0.5444, 0.6751], ["O", 0.9991, 0.9285, 0.2875], ["O", 0.1448, 0.5683, 0.7037], ["O", 0.529, 0.4665, 0.6497], ["O", 0.6557, 0.1051, 0.8479], ["O", 0.8428, 0.4109, 0.4868], ["O", 0.5741, 0.7995, 0.5716], ["O", 0.603, 0.3258, 0.4023], ["O", 0.1332, 0.76, 0.2567], ["O", 0.308, 0.4892, 0.8622], ["O", 0.1357, 0.0254, 0.5118], ["O", 0.9498, 0.6818, 0.5638], ["O", 0.2569, 0.3343, 0.4008], ["O", 0.5456, 0.1568, 0.3293], ["O", 0.2235, 0.8474, 0.5864], ["Si", 0.3987, 0.422, 0.8472], ["O", 0.8279, 0.6995, 0.6466], ["Zn", 0.7054, 0.5257, 0.6816], ["Si", 0.4725, 0.1407, 0.6834], ["Si", 0.029, 0.0115, 0.2367], ["Zn", 0.6852, 0.2764, 0.4521], ["H", 0.1559, 0.695, 0.2445], ["H", 0.241, 0.1464, 0.2603], ["H", 0.4369, 0.7071, 0.2589], ["H", 0.2128, 0.8498, 0.2503], ["H", 0.8854, 0.1326, 0.9261], ["H", 0.0864, 0.5802, 0.9082], ["H", 0.4637, 0.221, 0.8975], ["H", 0.5021, 0.4537, 0.918]]}, "structure_after_r2scan": {"lattice_angstrom": [[11.424, 0.0, 0.0], [-5.712, 9.894, 0.0], [0.0, 0.0, 28.23]], "sites_fractional": [["W", 0.2161, 0.6584, 0.0694], ["Se", 0.882, 0.3241, 0.0105], ["Se", 0.8833, 0.3261, 0.1289], ["W", 0.382, 0.9916, 0.0685], ["Se", 0.0493, 0.6583, 0.0102], ["Se", 0.0486, 0.6601, 0.1282], ["W", 0.2164, 0.1583, 0.0684], ["Se", 0.8819, 0.8254, 0.0092], ["Se", 0.8805, 0.8237, 0.1273], ["W", 0.3826, 0.4924, 0.0698], ["Se", 0.0488, 0.1591, 0.0096], ["Se", 0.0505, 0.1579, 0.1278], ["W", 0.5481, 0.8245, 0.0698], ["Se", 0.2165, 0.4917, 0.0105], ["Se", 0.2156, 0.492, 0.129], ["W", 0.5502, 0.3262, 0.0695], ["Se", 0.2162, 0.992, 0.009], ["Se", 0.2161, 0.9921, 0.1275], ["W", 0.7149, 0.658, 0.0683], ["Se", 0.3843, 0.3272, 0.0105], ["Se", 0.3818, 0.3243, 0.1285], ["W", 0.8825, 0.9914, 0.0689], ["Se", 0.5475, 0.6585, 0.01], ["Se", 0.5501, 0.6585, 0.1289], ["W", 0.7164, 0.1582, 0.0701], ["Se", 0.3825, 0.8244, 0.0099], ["Se", 0.3817, 0.8261, 0.1284], ["W", 0.8817, 0.4915, 0.0692], ["Se", 0.5511, 0.1593, 0.0105], ["Se", 0.5473, 0.1572, 0.1284], ["W", 0.049, 0.8265, 0.0686], ["Se", 0.7156, 0.4909, 0.0096], ["Se", 0.7162, 0.4936, 0.1284], ["W", 0.0496, 0.3254, 0.0694], ["Se", 0.7139, 0.9907, 0.0111], ["Se", 0.7171, 0.9908, 0.1288], ["O", 0.9942, 0.6711, 0.7509], ["O", 0.3815, 0.8005, 0.6254], ["Zn", 0.3479, 0.1396, 0.4927], ["Si", 0.2029, 0.2944, 0.3467], ["O", 0.7924, 0.431, 0.6811], ["O", 0.7243, 0.413, 0.317], ["Si", 0.4618, 0.9104, 0.2573], ["Si", 0.9605, 0.3141, 0.5858], ["Si", 0.9677, 0.3257, 0.7884], ["Si", 0.1614, 0.5181, 0.6564], ["Si", 0.7429, 0.2947, 0.652], ["O", 0.6336, 0.9628, 0.6453], ["O", 0.2529, 0.1806, 0.339], ["Si", 0.3984, 0.411, 0.5182], ["O", 0.5047, 0.5213, 0.3729], ["O", 0.5178, 0.2208, 0.803], ["O", 0.1417, 0.8026, 0.6776], ["O", 0.6175, 0.9995, 0.2424], ["O", 0.8791, 0.0322, 0.6758], ["O", 0.0095, 0.4279, 0.544], ["O", 0.4674, 0.1486, 0.8952], ["Si", 0.9897, 0.444, 0.485], ["O", 0.5209, 0.537, 0.8203], ["Zn", 0.6099, 0.8411, 0.3376], ["O", 0.2931, 0.5004, 0.6586], ["O", 0.5065, 0.6785, 0.3037], ["O", 0.7842, 0.0037, 0.328], ["Zn", 0.5202, 0.3533, 0.6002], ["Zn", 0.0111, 0.9897, 0.453], ["Si", 0.228, 0.0668, 0.3793], ["O", 0.04, 0.2159, 0.34], ["O", 0.9061, 0.2011, 0.826], ["Zn", 0.2, 0.409, 0.4504], ["O", 0.5348, 0.0909, 0.7159], ["O", 0.5804, 0.2348, 0.6395], ["O", 0.1479, 0.6013, 0.6126], ["O", 0.6073, 0.9594, 0.4757], ["Zn", 0.842, 0.4743, 0.55], ["O", 0.6169, 0.8089, 0.4051], ["O", 0.4158, 0.2886, 0.5429], ["O", 0.2641, 0.7988, 0.7554], ["O", 0.6714, 0.753, 0.7669], ["Si", 0.1296, 0.7104, 0.7242], ["O", 0.841, 0.9672, 0.4616], ["O", 0.0981, 0.6063, 0.4762], ["O", 0.6967, 0.9863, 0.7408], ["O", 0.2356, 0.3515, 0.5155], ["Si", 0.6596, 0.297, 0.3559], ["O", 0.8353, 0.3405, 0.7732], ["O", 0.0798, 0.9538, 0.6217], ["Zn", 0.9535, 0.0015, 0.3364], ["Zn", 0.0008, 0.2227, 0.6881], ["O", 0.3236, 0.6101, 0.4533], ["Zn", 0.7808, 0.0147, 0.2526], ["Si", 0.7707, 0.0909, 0.8522], ["O", 0.5313, 0.458, 0.2856], ["O", 0.0116, 0.3425, 0.4541], ["Zn", 0.8422, 0.5037, 0.754], ["O", 0.7108, 0.4914, 0.5868], ["Si", 0.4987, 0.1129, 0.8438], ["O", 0.6253, 0.3394, 0.2299], ["O", 0.2968, 0.424, 0.3137], ["O", 0.2962, 0.7023, 0.5374], ["O", 0.0664, 0.9836, 0.3917], ["O", 0.6802, 0.53, 0.7497], ["Zn", 0.388, 0.2538, 0.7695], ["O", 0.3327, 0.8519, 0.4661], ["O", 0.4818, 0.8121, 0.7889], ["O", 0.7658, 0.2597, 0.3821], ["O", 0.0764, 0.4637, 0.8139], ["Si", 0.4855, 0.9815, 0.4576], ["O", 0.8165, 0.31, 0.5998], ["Zn", 0.4895, 0.617, 0.4255], ["O", 0.0445, 0.8919, 0.2054], ["Si", 0.8021, 0.6555, 0.5914], ["Si", 0.738, 0.0352, 0.6873], ["Si", 0.6688, 0.4568, 0.2689], ["O", 0.3817, 0.7527, 0.2421], ["O", 0.3402, 0.0385, 0.6479], ["Zn", 0.9533, 0.7423, 0.2474], ["Si", 0.2596, 0.7378, 0.5875], ["Si", 0.5849, 0.5884, 0.769], ["O", 0.3871, 0.9609, 0.8281], ["O", 0.7394, 0.7334, 0.5631], ["O", 0.2942, 0.3016, 0.8091], ["O", 0.3133, 0.1429, 0.4268], ["O", 0.5099, 0.1194, 0.4836], ["Zn", 0.0605, 0.8755, 0.5507], ["Si", 0.5946, 0.702, 0.5427], ["O", 0.4103, 0.2386, 0.7057], ["O", 0.4202, 0.3664, 0.8915], ["O", 0.786, 0.1958, 0.6807], ["Si", 0.5292, 0.8166, 0.6252], ["Zn", 0.4369, 0.3481, 0.4078], ["O", 0.0981, 0.515, 0.9041], ["O", 0.3811, 0.9872, 0.242], ["Si", 0.2641, 0.6924, 0.4805], ["O", 0.4614, 0.9049, 0.3178], ["O", 0.7831, 0.601, 0.2522], ["Si", 0.1934, 0.9149, 0.6374], ["Zn", 0.4972, 0.1658, 0.2284], ["O", 0.4764, 0.5468, 0.5522], ["O", 0.4599, 0.5403, 0.7309], ["Zn", 0.6519, 0.2005, 0.7651], ["Si", 0.442, 0.0107, 0.3507], ["Si", 0.1836, 0.5438, 0.8558], ["O", 0.2867, 0.9743, 0.3573], ["O", 0.9614, 0.1806, 0.5722], ["Si", 0.464, 0.5258, 0.3176], ["O", 0.6151, 0.7383, 0.4876], ["O", 0.0414, 0.2991, 0.7453], ["Si", 0.3476, 0.8184, 0.8038], ["O", 0.4675, 0.4527, 0.4674], ["O", 0.9396, 0.0526, 0.2282], ["Zn", 0.8642, 0.1863, 0.3556], ["Zn", 0.0951, 0.1752, 0.5355], ["O", 0.1988, 0.1438, 0.2412], ["O", 0.7902, 0.088, 0.9082], ["O", 0.0445, 0.3638, 0.6381], ["Si", 0.6821, 0.8797, 0.455], ["O", 0.7235, 0.9422, 0.8303], ["Zn", 0.9121, 0.8942, 0.6554], ["O", 0.5046, 0.0042, 0.4014], ["Si", 0.641, 0.8709, 0.7828], ["O", 0.2615, 0.7025, 0.8418], ["O", 0.5379, 0.7083, 0.6592], ["Si", 0.4479, 0.5492, 0.6743], ["O", 0.0107, 0.924, 0.2912], ["O", 0.1344, 0.5763, 0.7038], ["O", 0.5169, 0.472, 0.649], ["O", 0.647, 0.1192, 0.8386], ["O", 0.8328, 0.4132, 0.4861], ["O", 0.5636, 0.8056, 0.571], ["O", 0.5989, 0.3321, 0.4027], ["O", 0.1316, 0.7449, 0.2622], ["O", 0.2935, 0.4953, 0.8615], ["O", 0.1246, 0.0315, 0.5114], ["O", 0.9389, 0.6873, 0.5632], ["O", 0.2452, 0.3326, 0.4016], ["O", 0.5356, 0.1623, 0.3301], ["O", 0.2109, 0.8507, 0.5856], ["Si", 0.377, 0.4222, 0.8451], ["O", 0.8174, 0.7031, 0.6466], ["Zn", 0.6924, 0.5291, 0.681], ["Si", 0.4606, 0.1452, 0.6824], ["Si", 0.0492, 0.0059, 0.24], ["Zn", 0.6789, 0.2752, 0.4503], ["H", 0.1624, 0.6847, 0.2509], ["H", 0.2449, 0.1526, 0.2708], ["H", 0.4151, 0.703, 0.2613], ["H", 0.2015, 0.8346, 0.2513], ["H", 0.8663, 0.1607, 0.924], ["H", 0.106, 0.5853, 0.9249], ["H", 0.4526, 0.2258, 0.8972], ["H", 0.425, 0.4017, 0.9229]]}, "definitions": "The barrier for holes is the channel's valence edge less the insulator's, and that for electrons is the insulator's conduction edge less the channel's. By our own rule, the glass's valence edge passes over one filled level for every 20 anions, which in oxides usually puts it 0.2 to 0.7 eV under the highest, and with nitrogen can put it further. Its conduction edge passes over up to as many empty levels that are spread over fewer than ten atoms.", "run_times": ["r²SCAN and HSE06 on the channel in our DFT code, 2 runs (3 to 12 atoms): 24 to 45 s each on 16 vCPUs (AMD EPYC, Intel Xeon).", "melt, quench and vibrations of the glass with PET-MAD, 6 runs (122 atoms): 2,697 to 2,878 s each on 4 vCPUs (AMD EPYC).", "r²SCAN relaxation of the glass in our DFT code, 6 runs (122 atoms): 126 to 571 s each on 16 vCPUs (AMD EPYC).", "levels of the glass in our DFT code, once with HSE06 and twice with dielectric-dependent PBE0, 6 runs (122 atoms): 327 to 567 s each on 16 vCPUs (AMD EPYC, Intel Xeon).", "melt and quench of the film with PET-MAD, 16 runs (155 atoms): 1,751 to 3,048 s each on 4 vCPUs (AMD EPYC).", "relaxation of the sheet on the film with PET-MAD and D3, 16 runs (191 atoms): 225 to 1,065 s each on 4 vCPUs (AMD EPYC).", "r²SCAN+rVV10 relaxation of the stack in our DFT code, 16 runs (191 atoms): 89 to 260 s each on 16 vCPUs (AMD EPYC, Intel Xeon)."]}